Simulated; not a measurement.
{"formula": "Pd2HfGe", "space_group": "Cmcm", "property": "Bader charges", "method": {"name": "r²SCAN, with Bader's analysis of the density", "program": "our DFT code", "known_error": "In our tests on over 100 crystals, our DFT code's and VASP's mean charges of an element differed by 0.01 e in the median, and by about 0.3 e at most, in perchlorates, where our DFT code's match a calculation with all the electrons."}, "notes": ["A Bader charge is not an oxidation state: in a salt it's usually smaller, and in an alloy it also counts how the atoms share the space.", "Our own script averages the atoms' charges, and gives any maximum of the density on a bond between two like atoms of a non-metal or metalloid to those atoms.", "Electrons between the atoms, as in an electride, count as an atom's unless the density has a maximum there.", "The values leave out spin–orbit coupling."], "structure": {"cell": {"a": 3.743, "b": 9.94, "c": 7.081}, "sites": [["Pd", "8f", 0, 0.132, 0.0524], ["Hf", "4c", 0, 0.4501, 0.25], ["Ge", "4c", 0, 0.7345, 0.25]], "relaxed_in": "r²SCAN", "starting_structure": "a calculated one from the Alexandria database"}, "values": {"mean_charges_e": {"Pd": -0.8, "Hf": 1.79, "Ge": -0.19}, "mean_basin_volumes_Å3": {"Pd": 18.5, "Hf": 13.9, "Ge": 15.1}}, "ground_state": {"method": "r²SCAN", "program": "our DFT code", "energy_above_hull_meV_per_atom": 97, "magnetic_order": "none"}, "run_times": {"this_property": ["Our DFT code, r²SCAN single point with Bader charges (8 atoms, 750 k-points): 34 s on 4 vCPUs (AMD EPYC)."]}}